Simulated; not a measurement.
{"film": "amorphous InGaZnO₄", "defect": "an oxygen vacancy", "method": "Plane-wave PAW DFT in VASP 6.6.1, with the potentials In_d, Ga_d_GW, Zn, O and H, at 450 eV, in a periodic amorphous cell of about 72 metal atoms, made self-consistent at the one k-point (¼, ¼, ¼). Each run begins with a rough one in PBEsol, which in a charged cell gives a BRMIX warning, as it starts from neutral atoms. Every run is a single point at a structure that r²SCAN relaxed in our DFT code, in a cell that a learned potential had quenched. A defect's structure is a minimum from a search about one site. It needn't be the lowest there, nor its charge the stable one. The cell has one defect for about 100 O, and a uniform background cancels any charge. Its O are matched to the perfect film's by the least movement, which also names any vacant site, and a distance from the defect is from the nearest of that site and its H. r²SCAN and LAK are meta-GGAs, and HSE06 is a screened hybrid. A quadrupole coupling, as NMR sees it, is C_Q = eQV_zz/h, where V_zz is the largest principal value in size of the electric field gradient at the nucleus, with the atoms at rest and no spin. η is that tensor's asymmetry, from 0 to 1, and near 1 the sign of C_Q means little. Q is 2.85783 for ²H, −25.58 for ¹⁷O, 772 for ¹¹⁵In, 107 for ⁷¹Ga and 122 for ⁶⁷Zn, in mb (Pyykkö, Mol. Phys. 116, 1328, 2018), the last good to 8%. The cores are frozen, so their polarisation is left out. The atoms described are any H, any hydroxyl's O, the nearest metal to any H on metal and, where electrons are trapped, the nearby metal or pair of metals whose spheres gain most s electrons in r²SCAN. Beside an H, those must also match the metals that hold the electrons in our DFT code. If that leaves no O or no metal, the most changed one is added, which is that within 4 Å whose 1s level the defect moves most, up or down. In, Ga and Zn count as bonded to O within 2.65, 2.35 and 2.5 Å, and to H within 2.45, 2.2 and 2.25, and H to O within 1.3.", "film's_making": "The film is modelled by 8 cubic, periodic and stoichiometric cells of 168 atoms, with no surface and no hydrogen of their own. A learned potential cooled each from a melt, at 10 K/ps from 1,900 to 700 K, at no pressure. r²SCAN relaxed the cells to zero pressure, though a cube keeps a shear stress of about 1 GPa, and aged them: it put a vacancy (neutral, and +2) or a proton at each O, or a hydride beside each metal atom, relaxed, undid that and relaxed again, and kept any form that was over 0.04 eV lower with no O–O or metal–metal bond. A wider search can still find lower ones. A sputtered or ALD film isn't made so, and its structure may differ.", "known_errors": "Against PySCF's r²SCAN with all electrons in 11 small molecules, the gradients at In, Ga and Zn were on average 10 to 12% too small with the usual potentials, and 2 to 4% with semicore ones, which free the next s and p shells. With either they were about 4% too small at O, and 3% too large at H. In four cells of amorphous InGaZnO₄, semicore potentials raised In's by 10%, Ga's by 9% and Zn's by 4%. No value here is corrected for that. In five defects' cells with the usual potentials, a cutoff of 600 eV or four k-points moved an element's in r²SCAN by under 1% on average. No larger cell was tried, and no second code has repeated a film.", "lab_check": "Against seven measured couplings of Zn, Ga and O in crystalline oxides and hydroxides, r²SCAN's median miss was 20%, which misses our bar of 15%, LAK's 20% and HSE06's 18%. r²SCAN's were 20 to 26% too small at three Ga, 43% at the one Zn, and up to 17% too large at three O. With semicore potentials, which we tried afterwards, its median miss was 18%. We found none at In or H, or in a film.", "series": "Quadrupole couplings: oxygen vacancies in amorphous InGaZnO₄", "cell": {"name": "cell 2, site 89", "atoms_with_no_defect": "In24 Ga24 Zn24 O96", "side_Å": 12.93, "film's_density_g/cm³": 5.84}, "charge": "0", "metals_about_the_vacant_site_in_the_perfect_film": "Ga2Zn", "atoms_within_4_Å_of_the_defect_or_described_below,_by_their_numbers_in_this_cell,_xyz_in_Å": "the vacant site: 0.00 0.00 0.00; Ga 26: -0.96 0.13 -0.50; O 101: 0.58 0.40 -1.46; O 122: -0.91 -1.62 0.26; Zn 62: 1.95 -0.58 -0.55; O 127: -1.81 1.49 0.37; O 86: -1.64 -0.58 -2.14; Ga 37: -0.67 2.10 1.80; O 109: -0.75 0.50 2.71; O 146: 0.74 2.67 0.79; O 117: 1.58 -1.73 1.80; Ga 35: 0.45 -2.84 0.82; O 84: 1.73 -2.44 -0.75; Ga 31: 0.05 -0.34 -3.15; O 145: 3.12 0.71 0.09; Ga 40: -2.24 -2.27 -1.03; In 23: 0.99 -0.42 3.29; Zn 64: 2.61 2.30 1.54; O 102: -3.70 -0.90 -0.58; O 150: 0.74 3.24 -2.12", "about_this_form": ["In r²SCAN this form's highest filled level lies 0.3 to 0.7 eV under the conduction edge. "], "nuclei": [{"nucleus": "¹⁷O of atom 146", "is": "the most changed O within 4 Å", "neighbours_(and_how_many_O_each_metal_has)": "Ga at 1.82 Å (4 O), Ga at 1.84 Å (4 O), Zn at 2.05 Å (6 O)", "from_the_defect_Å": 2.88, "in_the_perfect_film": "Ga at 1.91 Å (4 O), Ga at 1.92 Å (4 O), Ga at 1.97 Å (5 O), Zn at 2.06 Å (6 O)", "moved_from_there_Å": 0.21, "in_the_perfect_film_in_r²SCAN": {"C_Q_MHz": -2.86, "η": 0.75}, "C_Q_MHz": {"r²SCAN": 5.56, "LAK": 5.23, "HSE06": 5.71}, "η": {"r²SCAN": 0.91, "LAK": 0.92, "HSE06": 0.94}}, {"nucleus": "⁷¹Ga of atom 40", "is": "a metal with a share of the trapped electrons", "neighbours": "O at 1.96, 2.05 and 2.11 Å; nearest metal Zn at 2.54 Å", "from_the_defect_Å": 3.35, "in_the_perfect_film": "O at 1.82, 1.84, 1.84 and 1.87 Å; nearest metal Ga at 3.08 Å", "moved_from_there_Å": 1.62, "s_electrons_gained_in_r²SCAN": 0.27, "in_the_perfect_film_in_r²SCAN": {"C_Q_MHz": 25.8, "η": 0.17}, "C_Q_MHz": {"r²SCAN": -31.0, "LAK": -32.2, "HSE06": -32.1}, "η": {"r²SCAN": 0.53, "LAK": 0.51, "HSE06": 0.52}}], "other_atoms_within_4_Å": {"columns": "the atom (and its neighbours), its distance from the defect in Å, C_Q in MHz in the perfect film in r²SCAN, the same here in r²SCAN, LAK and HSE06, and η here in r²SCAN", "rows": ["Ga 26 (4 O, was 5 O) 1.09 28.3 -21.7 -21.7 -22.4 0.96", "O 101 (Ga2Zn, was Ga3) 1.62 4.02 4.32 4.13 4.39 0.70", "O 122 (Ga3, was Ga2Zn) 1.88 4.74 5.27 4.99 5.41 0.90", "Zn 62 (3 O, was 4 O) 2.11 33.4 54.5 55.3 55.0 0.39", "O 127 (InGa2) 2.38 5.17 5.29 4.94 5.52 0.67", "O 86 (InGa3, was InGa2) 2.76 4.93 -0.87 -0.86 1.07 0.99", "Ga 37 (4 O) 2.84 28.4 29.7 29.7 30.4 0.07", "O 109 (In2Ga) 2.86 5.23 5.25 4.88 5.48 0.40", "O 117 (In2Ga, was In2GaZn) 2.95 2.47 3.44 3.19 3.67 0.28", "Ga 35 (5 O) 2.99 23.1 -15.6 -15.8 -16.3 0.70", "O 84 (InGaZn2) 3.09 3.68 4.47 4.28 4.59 0.43", "Ga 31 (5 O, was 4 O) 3.17 11.3 -12.4 -12.4 -12.9 0.28", "O 145 (InZn3) 3.20 -2.59 -1.82 -1.70 -1.83 0.19", "In 23 (5 O) 3.47 -164 -143 -140 -151 0.50", "Zn 64 (6 O) 3.81 3.0 9.4 9.8 9.6 0.87", "O 102 (In2Ga2, was InGa2) 3.85 5.19 -4.04 -3.90 -4.11 0.87", "O 150 (Ga3) 3.94 -2.87 6.29 5.87 6.48 0.24"]}, "run_times": ["r²SCAN ground state, with core levels and field gradients, in VASP, 2 runs (167 to 168 atoms): 585 to 1,333 s each on 16 vCPUs (AMD EPYC, Intel Xeon).", "LAK ground state, with core levels and field gradients, in VASP (167 atoms): 512 s on 16 vCPUs (Intel Xeon).", "HSE06 ground state, with core levels and field gradients, in VASP (167 atoms): 4,962 s on 16 vCPUs (Intel Xeon)."]}